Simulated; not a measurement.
{"series": "Core levels after adsorption of the β-diketones on amorphous SiO₂ with 4.1 OH per nm²", "what_changes": "the end groups", "about": "These values are gathered from the members' own records, and the series may have further members that aren't given here. A pair of members is compared in the methods that have both. The methods disagree on it if two put it in opposite orders, each by more than any stated margin, and it's otherwise too close to tell if one is within that margin. Signs are counted likewise. A percentage is null where the mean size is within the margin. Agreement between methods doesn't show that they're right.", "quantities": [{"quantity": "O 1s binding energy from the clean face's vacuum level, in eV", "methods_and_checks": ["Plane-wave PAW DFT in VASP 6.6.1, as the difference of total energies with and without a core hole, corrected on a surface for the hole's periodic images. Each functional takes the same structure, which r²SCAN+rVV10 in our DFT code relaxed, mostly from a learned potential's proposal. Each element's binding energies are tied to one measured line, so the functionals' agreement on their size shows little, and it's their changes between members that test them. The runs have a frozen core, and on our test molecules r²SCAN's 2p shifts of Al, Si, P and S were on average 6 to 7% larger than all-electron PySCF's, by up to 0.6 eV, and some metals' were off by as large a share or more. A small shift whose initial- and final-state parts nearly cancel can be off by a larger one. A member with unlike atoms of an element gives the sort that its note names. Unless the quantity names an element, that atom can be of another element from one member to the next, as the one that binds comes first. Outside metals each face has its own zero, its vacuum level, so a change of binding energy between faces includes that of their potentials, and spectra wouldn't show it as it stands. Members can differ in their site and coverage, and their own records have the known errors."], "members": [{"member": "Hacac", "note": "1s of O in Hacac (which has no bond to the surface), bonded to H and C; its sort is unchecked against measurements", "r²SCAN": 538.79, "HSE06": 538.76, "PBEsol": 538.76}, {"member": "Hhfac", "note": "1s of O in Hhfac (which has no bond to the surface), bonded to C; its sort is unchecked against measurements", "r²SCAN": 538.45, "HSE06": 538.44, "PBEsol": 538.47}], "agreement": {"margin": 0.1, "all methods": {"on_each_member's_sign": {"agree": 2, "disagree": 0}, "on_each_pair's_order": {"agree": 1, "disagree": 0}}, "HSE06 against r²SCAN": {"on_each_member's_sign": {"agree": 2, "disagree": 0}, "on_each_pair's_order": {"agree": 1, "disagree": 0}, "mean_difference": -0.02, "mean_absolute_difference_as_percent_of_the_mean_size": 0.0, "mean_absolute_difference_in_changes_between_members_as_percent_of_their_mean_size": 5.9}, "PBEsol against r²SCAN": {"on_each_member's_sign": {"agree": 2, "disagree": 0}, "on_each_pair's_order": {"agree": 1, "disagree": 0}, "mean_difference": -0.005, "mean_absolute_difference_as_percent_of_the_mean_size": 0.0, "mean_absolute_difference_in_changes_between_members_as_percent_of_their_mean_size": 14.7}}}, {"quantity": "shift of the named atom's line from the free molecule's, in eV", "methods_and_checks": ["Plane-wave PAW DFT in VASP 6.6.1, as the difference of total energies with and without a core hole, corrected on a surface for the hole's periodic images. Each functional takes the same structure, which r²SCAN+rVV10 in our DFT code relaxed, mostly from a learned potential's proposal. Each element's binding energies are tied to one measured line, so the functionals' agreement on their size shows little, and it's their changes between members that test them. The runs have a frozen core, and on our test molecules r²SCAN's 2p shifts of Al, Si, P and S were on average 6 to 7% larger than all-electron PySCF's, by up to 0.6 eV, and some metals' were off by as large a share or more. A small shift whose initial- and final-state parts nearly cancel can be off by a larger one. A member with unlike atoms of an element gives the sort that its note names. Unless the quantity names an element, that atom can be of another element from one member to the next, as the one that binds comes first. Outside metals each face has its own zero, its vacuum level, so a change of binding energy between faces includes that of their potentials, and spectra wouldn't show it as it stands. Members can differ in their site and coverage, and their own records have the known errors."], "members": [{"member": "Hacac", "note": "1s of O in Hacac (which has no bond to the surface), bonded to H and C; counted from free Hacac's O bonded to H and C; its sort is unchecked against measurements", "r²SCAN": 0.11, "HSE06": 0.09, "PBEsol": 0.04}, {"member": "Hhfac", "note": "1s of F in Hhfac (which has no bond to the surface), bonded to C; counted from free Hhfac's F bonded to C (the mean of 6 such atoms, at 694.49 eV in r²SCAN, which lie from 694.41 to 694.63); its sort is unchecked against measurements", "r²SCAN": -0.53, "HSE06": -0.56, "PBEsol": -0.56}], "agreement": {"margin": 0.1, "all methods": {"on_each_member's_sign": {"agree": 1, "disagree": 0, "too_close_to_tell": 1}, "on_each_pair's_order": {"agree": 1, "disagree": 0}}, "HSE06 against r²SCAN": {"on_each_member's_sign": {"agree": 1, "disagree": 0, "too_close_to_tell": 1}, "on_each_pair's_order": {"agree": 1, "disagree": 0}, "mean_difference": -0.025, "mean_absolute_difference_as_percent_of_the_mean_size": 7.8, "mean_absolute_difference_in_changes_between_members_as_percent_of_their_mean_size": 1.6}, "PBEsol against r²SCAN": {"on_each_member's_sign": {"agree": 1, "disagree": 0, "too_close_to_tell": 1}, "on_each_pair's_order": {"agree": 1, "disagree": 0}, "mean_difference": -0.05, "mean_absolute_difference_as_percent_of_the_mean_size": 15.6, "mean_absolute_difference_in_changes_between_members_as_percent_of_their_mean_size": 6.2}}}, {"quantity": "C 1s binding energy from the clean face's vacuum level, in eV", "methods_and_checks": ["Plane-wave PAW DFT in VASP 6.6.1, as the difference of total energies with and without a core hole, corrected on a surface for the hole's periodic images. Each functional takes the same structure, which r²SCAN+rVV10 in our DFT code relaxed, mostly from a learned potential's proposal. Each element's binding energies are tied to one measured line, so the functionals' agreement on their size shows little, and it's their changes between members that test them. The runs have a frozen core, and on our test molecules r²SCAN's 2p shifts of Al, Si, P and S were on average 6 to 7% larger than all-electron PySCF's, by up to 0.6 eV, and some metals' were off by as large a share or more. A small shift whose initial- and final-state parts nearly cancel can be off by a larger one. A member with unlike atoms of an element gives the sort that its note names. Unless the quantity names an element, that atom can be of another element from one member to the next, as the one that binds comes first. Outside metals each face has its own zero, its vacuum level, so a change of binding energy between faces includes that of their potentials, and spectra wouldn't show it as it stands. Members can differ in their site and coverage, and their own records have the known errors."], "members": [{"member": "Hacac", "note": "1s of C in Hacac (which has no bond to the surface), bonded to O and 2 C; its sort is unchecked against measurements", "r²SCAN": 292.95, "HSE06": 293.15, "PBEsol": 292.85}, {"member": "Hhfac", "note": "1s of C in Hhfac (which has no bond to the surface), bonded to 3 F and C; its sort is unchecked against measurements", "r²SCAN": 298.4, "HSE06": 298.64, "PBEsol": 298.15}], "agreement": {"margin": 0.1, "all methods": {"on_each_member's_sign": {"agree": 2, "disagree": 0}, "on_each_pair's_order": {"agree": 1, "disagree": 0}}, "HSE06 against r²SCAN": {"on_each_member's_sign": {"agree": 2, "disagree": 0}, "on_each_pair's_order": {"agree": 1, "disagree": 0}, "mean_difference": 0.22, "mean_absolute_difference_as_percent_of_the_mean_size": 0.1, "mean_absolute_difference_in_changes_between_members_as_percent_of_their_mean_size": 0.7}, "PBEsol against r²SCAN": {"on_each_member's_sign": {"agree": 2, "disagree": 0}, "on_each_pair's_order": {"agree": 1, "disagree": 0}, "mean_difference": -0.175, "mean_absolute_difference_as_percent_of_the_mean_size": 0.1, "mean_absolute_difference_in_changes_between_members_as_percent_of_their_mean_size": 2.8}}}]}